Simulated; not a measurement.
{"material": "NiAl(110) on ZrC(110) (rock salt structure)", "family": "metal films on conducting carbides and nitrides", "design": {"metal": "NiAl(110)", "substrate": "ZrC(110)"}, "interface": "NiAl(110) on ZrC(110) (rock salt structure)", "metal_structure": "caesium chloride", "model": "A clean film on a clean face, at 0 K. It is strained to a common cell with at least six of its atoms to a layer, and never to a smaller one or a multiple of that, even where the two lattices match, so it usually meets the face at many different sites. The work of adhesion is the work to part them, or twice the metal's surface energy if that is less. The contact angle follows from it by the Young–Dupré equation.", "method": "r²SCAN+rVV10 with PAW at 450 eV, in the DFT code. The learned potential PET-MAD searched for the face's reconstruction and the film's placing, and DFT relaxed the lowest that it found, with the ceramic's lower half held and the film's outer layers rigid. There is no dipole correction. The ceramic's surface energy is that of the lowest reconstruction that PET-MAD found in short searches of the face's smallest cell and of larger ones, by r²SCAN+rVV10, with its own PAW datasets and a smooth cutoff centred on 390 eV. It was relaxed on the slab's top, and the underside's share was taken off, so that the value is for a slab with it on both faces. A longer search might lower it. Each material's crystal, the ceramic's surface energy, the metal's and an insulator's band edges were calculated once beforehand, and aren't among this design's timed runs. The crystals and edges are from the DFT code, and a surface energy whose method isn't given above is from the DFT code.", "check_against_measurements": {"summary": "The work of adhesion was compared with published wetting, mostly read at second hand (Samsonov 1980, Xiao 1996, Nicholas 1998, Frage 2002, and others). Nearly all is of liquid drops, whose works were divided by 0.78, the median ratio of the liquids' measured tensions to the calculated surface energies. Only six pairs on these crystals were scored, too few for a verdict. Changes between Ag, Cu, Co and Ni on TiN were 0.89 J/m² off, against 1.68 for predicting none. The one change of substrate was 2.7 J/m² off, against a single doubtful angle for Co on ZrN, so the least change is supported only for a change of metal. On TiN and TiC, Ag, Cu, Co and Sn came out 0.5 to 1.2 J/m² too high. Pairs that reacted in the laboratory or were disputed were left out, though some are allowed here, such as Co on TiC. The angle was not scored, and the height is unchecked. Those six are all on the rock salt structure. Two that were found later, Cu on Mo₂C and Ag on Ti₂SnC, were missed by 0.1 and 0.2 J/m². The second was calculated to wet fully, so its value is just twice silver's surface energy. The other structures are unchecked, as are films of Sb, Bi and compounds.", "properties": {"work of adhesion": {"bar": "missed, with an error in a change of 1.30 J/m² where at most 0.45 was allowed, on 4 independent changes where 8 were needed", "least_change_taken_as_resolved": "1.5 J/m²"}}}, "warnings": ["The film is perfectly ordered, and none of its elements is let gather at a face. Its contact angle is only formal."], "caution": "Some of these results are doubtful; see the notes after them.", "work_of_adhesion_J_per_m2": null, "work_to_part_J_per_m2": null, "work_to_part_before_sides_relax_J_per_m2": null, "work_to_part_by_PET_MAD_J_per_m2": null, "given_back_as_sides_relax_J_per_m2": null, "contact_angle_degrees": null, "metal_surface_energy_J_per_m2": 2.0, "ceramic_surface_energy_mean_of_both_faces_J_per_m2": 3.29, "first_layer_above_highest_ceramic_atom_angstrom": 2.06, "first_layer_to_nearest_ceramic_atom": {"Al–Zr": {"least_angstrom": 2.72, "mean_angstrom": 2.96, "film_atoms": 4, "film_atoms_near_the_least": 2, "near_means_within_angstrom": 0.35}, "Al–C": {"least_angstrom": 2.07, "mean_angstrom": 2.76, "film_atoms": 4, "film_atoms_near_the_least": 2, "near_means_within_angstrom": 0.35}, "Ni–Zr": {"least_angstrom": 2.57, "mean_angstrom": 2.85, "film_atoms": 4, "film_atoms_near_the_least": 2, "near_means_within_angstrom": 0.35}, "Ni–C": {"least_angstrom": 1.88, "mean_angstrom": 2.75, "film_atoms": 4, "film_atoms_near_the_least": 2, "near_means_within_angstrom": 0.35}}, "in_the_top_angstrom_of_a_cell_of_the_bare_face": "1 C and 1 Zr, for the reconstruction under the film", "area_angstrom2": 46.9, "film_principal_strains": [0.008, 0.008], "angle_as_laid_between_film_shortest_in_plane_bond_and_face_shortest_repeat_degrees": 0.0, "k_mesh": [5, 3, 1], "crystals": ["NiAl is indexed in Pm-3m, with a = 2.857 Å, as DFT relaxed it. It started from the Crystallography Open Database's entry 9008802, which PET-MAD relaxed first."], "structure_relaxed_by_PET_MAD": {"cell_angstrom": [[3.326, 4.703, 0.0], [-6.651, 4.703, 0.0], [0.0, 0.0, 25.883]], "elements": ["Zr", "Zr", "Zr", "C", "C", "C", "Zr", "Zr", "Zr", "C", "C", "C", "Zr", "Zr", "Zr", "C", "C", "C", "Zr", "Zr", "Zr", "C", "C", "C", "Zr", "Zr", "Zr", "C", "C", "C", "Al", "Al", "Al", "Al", "Ni", "Ni", "Ni", "Ni", "Al", "Al", "Al", "Al", "Ni", "Ni", "Ni", "Ni", "Al", "Al", "Al", "Al", "Ni", "Ni", "Ni", "Ni", "Al", "Al", "Al", "Al", "Ni", "Ni", "Ni", "Ni"], "positions_angstrom": [[-1.66, 7.056, 5.546], [-4.986, 7.056, 5.546], [-1.66, 2.353, 5.546], [-1.664, 4.703, 5.5], [-4.989, 4.703, 5.5], [1.662, 4.703, 5.5], [-3.324, 4.704, 7.051], [-6.65, 4.704, 7.051], [0.001, 4.704, 7.051], [-3.324, 7.056, 7.003], [0.001, 2.353, 7.003], [-3.324, 2.353, 7.003], [-1.663, 7.054, 8.739], [1.663, 2.352, 8.739], [-1.663, 2.352, 8.739], [-1.663, 4.703, 8.739], [-4.988, 4.703, 8.739], [1.663, 4.703, 8.739], [-3.34, 4.715, 10.433], [-6.652, 4.703, 10.378], [0.009, 4.69, 10.433], [-3.325, 7.044, 10.443], [-0.005, 2.359, 10.445], [-3.328, 2.348, 10.428], [-1.631, 7.02, 11.934], [-4.991, 7.055, 11.984], [-1.702, 2.384, 11.937], [-1.667, 4.703, 12.079], [-5.037, 4.701, 12.061], [1.717, 4.702, 12.065], [-0.734, 2.277, 14.498], [-4.122, 4.672, 13.92], [0.836, 4.724, 13.948], [-2.552, 7.113, 14.507], [-1.642, 4.694, 14.023], [1.686, 2.337, 14.586], [-3.313, 2.349, 14.432], [0.004, -0.002, 13.169], [-2.446, 3.557, 16.309], [0.824, 1.105, 16.375], [-0.845, 5.837, 16.312], [2.536, 3.589, 16.371], [0.074, 3.561, 16.331], [-3.364, 5.832, 16.34], [-1.709, 1.178, 16.388], [-4.91, 3.515, 16.39], [-0.814, 2.344, 18.362], [-4.14, 4.695, 18.362], [0.849, 4.695, 18.362], [-2.477, 7.047, 18.362], [-1.646, 4.695, 18.362], [1.68, 2.344, 18.362], [-3.308, 2.344, 18.362], [0.017, -0.008, 18.362], [-2.477, 3.52, 20.383], [0.849, 1.168, 20.383], [-0.814, 5.871, 20.383], [2.511, 3.52, 20.383], [0.017, 3.52, 20.383], [-3.308, 5.871, 20.383], [-1.646, 1.168, 20.383], [-4.971, 3.52, 20.383]]}, "structure_relaxed_by_DFT": {"cell_angstrom": [[3.326, 4.703, 0.0], [-6.651, 4.703, 0.0], [0.0, 0.0, 25.883]], "elements": ["Zr", "Zr", "Zr", "C", "C", "C", "Zr", "Zr", "Zr", "C", "C", "C", "Zr", "Zr", "Zr", "C", "C", "C", "Zr", "Zr", "Zr", "C", "C", "C", "Zr", "Zr", "Zr", "C", "C", "C", "Al", "Al", "Al", "Al", "Ni", "Ni", "Ni", "Ni", "Al", "Al", "Al", "Al", "Ni", "Ni", "Ni", "Ni", "Al", "Al", "Al", "Al", "Ni", "Ni", "Ni", "Ni", "Al", "Al", "Al", "Al", "Ni", "Ni", "Ni", "Ni"], "positions_angstrom": [[-1.66, 7.056, 5.546], [-4.986, 7.056, 5.546], [-1.66, 2.353, 5.546], [-1.664, 4.703, 5.5], [-4.989, 4.703, 5.5], [1.662, 4.703, 5.5], [-3.324, 4.704, 7.051], [-6.65, 4.704, 7.051], [0.001, 4.704, 7.051], [-3.324, 7.056, 7.003], [0.001, 2.353, 7.003], [-3.324, 2.353, 7.003], [-1.663, 7.054, 8.739], [1.663, 2.352, 8.739], [-1.663, 2.352, 8.739], [-1.663, 4.703, 8.739], [-4.988, 4.703, 8.739], [1.663, 4.703, 8.739], [-3.338, 4.715, 10.392], [-6.649, 4.702, 10.38], [0.019, 4.689, 10.391], [-3.323, 7.045, 10.433], [0.002, 2.36, 10.433], [-3.322, 2.351, 10.412], [-1.621, 7.034, 11.925], [-4.985, 7.052, 11.979], [-1.697, 2.37, 11.925], [-1.66, 4.702, 12.052], [-5.009, 4.695, 12.053], [1.692, 4.707, 12.051], [-0.74, 2.28, 14.479], [-4.154, 4.667, 13.948], [0.837, 4.737, 13.939], [-2.561, 7.121, 14.481], [-1.656, 4.701, 13.935], [1.676, 2.356, 14.548], [-3.315, 2.349, 14.404], [0.005, -0.021, 13.181], [-2.436, 3.569, 16.252], [0.814, 1.1, 16.319], [-0.862, 5.827, 16.251], [2.54, 3.595, 16.324], [0.081, 3.561, 16.302], [-3.38, 5.836, 16.302], [-1.734, 1.184, 16.343], [-4.889, 3.51, 16.346], [-0.814, 2.345, 18.304], [-4.14, 4.696, 18.304], [0.848, 4.696, 18.304], [-2.477, 7.048, 18.304], [-1.646, 4.696, 18.304], [1.68, 2.345, 18.304], [-3.309, 2.345, 18.304], [0.017, -0.007, 18.304], [-2.477, 3.521, 20.325], [0.848, 1.169, 20.325], [-0.814, 5.872, 20.325], [2.511, 3.521, 20.325], [0.017, 3.521, 20.325], [-3.309, 5.872, 20.325], [-1.646, 1.169, 20.325], [-4.971, 3.521, 20.325]]}, "notes_on_the_results": {"warnings": ["The first layer has been pulled out of shape. For 1 of its 4 Ni, the nearest atom of the film's other layers is 3.42 Å away, against 2.48 Å as it was laid. Parting the film just behind that layer wasn't calculated.", "The film wasn't laid on the reconstruction whose surface energy is given, but on a costlier one. On the lower one its height, its structure and any barrier could differ a good deal."], "why_null": "Values of work_of_adhesion_J_per_m2, work_to_part_J_per_m2, work_to_part_before_sides_relax_J_per_m2, work_to_part_by_PET_MAD_J_per_m2, given_back_as_sides_relax_J_per_m2 and contact_angle_degrees that aren't known to be sound are left out."}, "run_times": ["search of a film's placings with PET-MAD (62 atoms): 84 s on 16 vCPUs (AMD EPYC).", "r²SCAN+rVV10 relaxation of a slab, 5 runs (30 to 62 atoms): 20 to 339 s each on 16 vCPUs (AMD EPYC)."]}